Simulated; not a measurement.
{"fragment": "AlH(CH3)I", "formula": "AlCH4I", "face": "Al₃Ta(110)", "about": "Part of a network of reactions for the thermal atomic layer deposition of Al3Ta on itself. The slab was cut from the crystal at rev-vdW-DF2's lattice (a = 3.846, c = 8.550 Å), and is 8.1 Å thick, with its lowest 57% of atoms held and Al outermost. In rev-vdW-DF2 it had the lowest surface energy of 23 endings of 9 low-index faces that aren't polar, each in its smallest cell, at chemical potentials midway between those of the film's equilibria with its two neighbouring solids. In rev-vdW-DF2's tests of this slab with Cl, CO and an adatom, a finer k-mesh than the energies' moved an energy of adsorption by up to 0.01 eV (0.7%), a wider cell (where the site was the same) by 0.01 eV (0.6%), and more held layers by 0.04 eV (2.3%), where the percentages are of those energies' mean size.", "method": "Plane-wave PAW DFT. rev-vdW-DF2 made the structures and vibrations, from starts that learned potentials proposed, and r²SCAN+rVV10, optB88-vdW and RPBE are single points on those structures. optB88-vdW is close kin to rev-vdW-DF2, so their agreement shows little, and RPBE has no dispersion, so it binds large fragments too weakly. A star marks what is adsorbed. Each fragment is alone in its cell on a clean face, where a film that grows is crowded and rough. Energies are electronic, with no zero-point energy unless they say so. The slab is Al66Ta18, with its lowest 48 atoms held, in a cell of 1.40 nm² by 25 Å, with a dipole correction. Its k-mesh is 2×2 shifted for structures and 3×3 for energies, which are extrapolated from a Gaussian smearing of 0.2 eV. Each energy had a search for lower electronic states. rev-vdW-DF2's also tested for a magnet, and the other methods have spin only where it found one. Free molecules and solids were relaxed in rev-vdW-DF2 too, in cells and meshes of their own, and each method has one cutoff for them and the slab. Atoms count as bonded within 1.22 times the sum of their covalent radii plus 0.1 Å, and hollows of different stacking aren't told apart. Wavenumbers are with the slab held still, so by the reduced mass the stretch of a bond to one of its atoms is too low, by up to about half where that atom is much the lighter.", "search": "The learned potential PET-MAD relaxed 112 starts, which were made by docking it at random sites. It then tried 64 changes to the lowest. Another learned potential relaxed 144 more starts. DFT relaxed 5 of the proposed structures.", "known_errors": ["Against 9 binding energies of H, O and small molecules on Ru, Rh and Ir, derived from measurements, the mean absolute error was 0.33 eV (29% of the mean size) in rev-vdW-DF2, 0.49 (43%) in r²SCAN+rVV10, 0.33 (29%) in optB88-vdW and 0.29 (25%) in RPBE. In rev-vdW-DF2, all of them were too strong. RPBE's error is mostly that of NH₃ and two alkanes, which it binds too weakly or not at all. In rev-vdW-DF2, 7 differences between them of over 0.2 eV (0.61 on average) were 25% off, and 100% had the right sign. So rev-vdW-DF2 missed our pass mark (0.2 eV and 25%, with differences under 50% off and 85% right in sign). Trends between faces are barely tested. No measured case had a halogen, a precursor or a large ligand, or was on Mo or a compound.", "In all 26 whole reactions that were checked against tabulated enthalpies (of metal halides, carbonyls and RuO₄), all four methods put the way from the gaseous precursor to the film too far uphill, by a mean 1.6 to 1.9 eV a molecule (47% to 57% of the mean size). Their spread doesn't show this error, and how it's shared among the steps is unknown.", "A random 75 early fragments were searched again, about three times as hard and from another seed. In rev-vdW-DF2 that found a state over 0.1 eV lower (3% of a mean formation energy) in 6 of them, by at most 0.8 eV. The larger ones among them had had about 50 to 65 starts on PET-MAD, where later ones have 112."], "first_starts_that_became_something_else_on_PET-MAD": {"AlH(CH3)* + I*": 10, "Al(CH3)I* + H*": 6}, "adsorption_energy_eV": {"reaction": "AlH(CH3)I(g) → AlH(CH3)I*", "rev-vdW-DF2": -2.13, "r²SCAN+rVV10": -2.32, "optB88-vdW": -2.09, "RPBE": -1.39, "range": "0.93 eV, 47% of their mean size (0.23 eV without RPBE)", "signs": "agree"}, "formation_energy_eV": {"reaction": "Al(solid) + CH4(g) + HI(g) → AlH(CH3)I* + 0.5 H2(g)", "rev-vdW-DF2": -2.03, "r²SCAN+rVV10": -2.16, "optB88-vdW": -2.19, "RPBE": -1.29, "range": "0.90 eV, 47% of their mean size (0.16 eV without RPBE)", "signs": "agree"}, "desorption": {"about": "Whole, by detailed balance with an ideal gas, assuming that every collision sticks with no barrier, on 15 sites a nm². It may react sooner. The adsorbate's atoms vibrate harmonically on a rigid slab, with imaginary modes and those under 50 cm⁻¹ raised to that, which understates the entropy of what is loosely bound.", "°C": [200, 300, 400], "rev-vdW-DF2_zero_point_change_on_adsorbing_eV": 0.03, "free_energy_of_adsorption_at_10_Pa_eV": {"rev-vdW-DF2": [-0.75, -0.47, -0.2], "r²SCAN+rVV10": [-0.94, -0.66, -0.39], "optB88-vdW": [-0.71, -0.43, -0.16], "RPBE": [-0.01, 0.27, 0.54]}, "log10_rate_constant_per_s": {"rev-vdW-DF2": [-4.2, -0.4, 2.2], "r²SCAN+rVV10": [-6.2, -2.1, 0.8], "optB88-vdW": [-3.8, -0.1, 2.5], "RPBE": [3.7, 6.1, 7.8], "range": [9.9, 8.2, 7.0], "range_without_RPBE": [2.4, 2.0, 1.7]}}, "in_rev-vdW-DF2": {"bonded": "Al to 3 Al and 1 Ta; H to 1 Al; I to 1 Al", "bonds_to_the_slab_Å": {"Al1–Al(s)": [2.68, 2.9, 3.1], "Al1–Ta(s)": [2.79], "H6–Al(s)": [1.74], "I7–Al(s)": [2.79]}, "own_bonds_Å": {"Al1–C2": 1.98, "C2–H3": 1.1, "C2–H4": 1.1, "C2–H5": 1.1, "Al1–H6": 1.81, "Al1–I7": 2.78}, "bader_charge_e": -0.78, "bader_charges_e": {"Al1": 1.52, "C2": -0.7, "H3": -0.02, "H4": 0.01, "H5": -0.01, "H6": -0.85, "I7": -0.73}, "work_function_eV": {"clean": 4.01, "with_it": 4.26}, "d_band_centre_of_the_bonded_atoms_when_clean_eV": 0.47, "largest_move_of_a_slab_atom_Å": 0.15, "wavenumbers_cm-1": "21 44 76 89 95 145 168 193 252 536 593 634 646 1107 1172 1309 1385 1394 2913 2979 3004", "poses_and_their_eV_above_it_on_the_structures_mesh": [["Al to 3 Al and 1 Ta; H to 1 Al; I to 1 Al", 0.0], ["Al to 3 Al and 1 Ta; H to 1 Al; I to 1 Al", 0.03], ["Al to 2 Al and 1 Ta; H to 1 Al; I to 1 Al", 0.3]], "structure_Å": "Al1 0.00 0.00 1.53; C2 -1.38 0.36 2.91; H3 -1.76 1.39 2.87; H4 -0.96 0.21 3.92; H5 -2.24 -0.32 2.80; H6 1.14 1.38 1.80; I7 1.52 -1.94 2.82; Ta(s) -0.13 -0.28 -1.24; Al(s) 1.27 -2.43 0.09; Al(s) -1.52 1.88 -0.08; Al(s) 1.29 1.90 0.14"}, "run_times": ["a search for a fragment's poses with the learned potential PET-MAD (91 atoms): 444 s on 16 vCPUs (AMD EPYC).", "relaxations with a learned potential, and not DFT (91 atoms): 20 s on one shared H100.", "rev-vdW-DF2 relaxation of a slab, 6 runs (84 to 91 atoms): 35 to 622 s each on 16 vCPUs (AMD EPYC, Intel Xeon).", "rev-vdW-DF2 single point on a slab, with a search for lower electronic states, 3 runs (84 to 91 atoms): 18 to 240 s each on 16 vCPUs (AMD EPYC).", "r²SCAN+rVV10 single point on a slab, with a search for lower electronic states, 2 runs (84 to 91 atoms): 126 to 578 s each on 16 vCPUs (AMD EPYC, Intel Xeon).", "optB88-vdW single point on a slab, with a search for lower electronic states, 2 runs (84 to 91 atoms): 29 to 49 s each on 16 vCPUs (AMD EPYC).", "RPBE single point on a slab, with a search for lower electronic states, 2 runs (84 to 91 atoms): 28 to 179 s each on 16 vCPUs (AMD EPYC, Intel Xeon).", "rev-vdW-DF2 force constants of an adsorbate by finite differences in the DFT code, 2 runs (91 atoms): 220 to 914 s each on 16 vCPUs (AMD EPYC, Intel Xeon)."]}